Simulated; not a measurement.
{"formula": "WO3", "space_group": "P2_1/c", "property": "point defect", "of": {"defect": "N on O's site", "site": ["O", "4e", 0.0395, 0.5372, 0.2827]}, "method": {"name": "HSE06 supercell at one k-point, with the atoms relaxed from where r²SCAN left them after a search in PBEsol, and corrected for its size, with r²SCAN's changes of energy in a larger supercell of 160 atoms", "program": "VASP 6.6.1, with our DFT code for the band gap and the permittivities, and pydefect 0.10.1 for the correction", "known_error": "Only two deep acceptors' levels were checked, which were 0.06 and 0.13 eV deeper than measured; those tests had no larger supercell and no relaxation in the hybrid."}, "notes": ["In such a compound of W, HSE06's gap may be too wide as well as too narrow, and the levels' depths err with it.", "The remaining notes are on the crystal's structure and ground state.", "The gap in r²SCAN is typically 20 to 30% too narrow, by our tests."], "caution": "Some of these results are doubtful; see the notes after them.", "structure": {"cell": {"a": 5.285, "b": 5.193, "c": 7.742, "beta": 91.37}, "sites": [["W", "4e", 0.2458, 0.2351, 0.2139], ["O", "4e", 0.0395, 0.5372, 0.2827], ["O", "4e", 0.2482, 0.1849, 0.4941], ["O", "4e", 0.4687, 0.5315, 0.7173]], "relaxed_in": "r²SCAN", "starting_structure": "a calculated one from the Materials Project"}, "values": {"host_band_gap_eV": 3.08, "stable_charges": null, "transition_levels": [{"charges": "+3/+2", "above_valence_band_eV": 1.72, "below_conduction_band_eV": 1.35}, {"charges": "+2/-1", "above_valence_band_eV": null, "below_conduction_band_eV": null}]}, "ground_state": {"method": "r²SCAN", "program": "our DFT code", "energy_above_hull_meV_per_atom": 0, "magnetic_order": "none"}, "notes_on_the_results": {"notes": ["Charges from +3 to −1 were calculated, in a supercell of 64 atoms whose images lie 10.4 Å apart. There, at one mean-value k-point, away from Γ, VASP relaxed 100 defect structures with PBEsol, and then, with r²SCAN, the best at each charge that the defect held. A relaxation stops, often at its first step in the second functional, once it is predicted to gain under 4 meV more in the first or 8 meV in the second, and that gain is counted. One that runs out of steps may have up to 50 meV left. The size correction (after Kumagai and Oba) uses a static permittivity of 10 to 60 by axis. Each of three sites of O had its own search through the charges. The numbers here are for the site O1, on which the defect costs least in r²SCAN, to within 0.05 eV, at a charge of +3.", "VASP then relaxed the perfect cell and five of the defect's structures in HSE06, on the same lattice. The perfect cell's atoms moved by up to 0.05 Å, which gained 0.16 eV, and the defect's structures were given the same moves beforehand. The valence-band top is the perfect cell's highest level, moved by r²SCAN's step from its k-point to the true top. The gap of 3.08 eV is HSE06's by our DFT code on r²SCAN's structure, less the 0.01 eV by which relaxing narrowed it at the cell's k-point. These values leave out spin–orbit coupling, which narrows the ground state's gap by 0.02 eV.", "The study in r²SCAN has these doubts. The closed shell at a charge of +1 came out unstable beside a stable open one, from whose structure it wasn't started. So a lower form or spin of it may have been missed, and its energy and levels aren't settled. That charge may be the lowest in mid-gap, so the energy there isn't settled. The hybrid started only from its structures, so a level beside a charge of +1 isn't settled here either.", "With r²SCAN, VASP also relaxed the states that are stable or nearly so in a larger supercell, of 160 atoms whose images lie 13.9 Å apart, and corrected them likewise. That changed their energies by +0.17 eV at +3, +0.06 eV at +2, +0.05 eV at +1, +0.01 eV at 0 and 0.00 eV at −1. HSE06 wasn't run in that cell, and its energies at those charges are given the same changes.", "As the Fermi level rises through the gap, the defect's charge seems to go from +3 to +2, then −1. (+3/+2) lies 1.72 eV above the valence-band top and 1.35 eV below the conduction-band bottom. (+2/−1) isn't settled, and came out 1.87 eV above the valence-band top and 1.21 eV below the conduction-band bottom. It takes more than one electron at once (negative U), and there the charge +1 lies 0.52 eV higher and 0 lies 0.40 eV higher.", "Counting from the valence-band top, the study from r²SCAN's energies, in HSE06's gap of 3.09 eV on r²SCAN's structure, has (+3/+2) at 1.75 eV; (+2/−1) at 1.79 eV. Not all of that study's levels are settled.", "At a charge of −1, it has 2 W at 1.78 to 1.92 Å, where O had 2 W at 1.82 to 1.98 Å. At a charge of +2, with one unpaired electron and 80% of the atoms' spin on one N and one O, it has 1 O at 1.32 Å and 1 W at 2.05 Å, where O had 2 W at 1.82 to 1.98 Å, and lies 0.3 Å off the site, and one O atom has moved 1.3 Å towards the defect's site. At a charge of +3, it has 1 O at 1.19 Å, where O had 2 W at 1.82 to 1.98 Å, and lies 0.4 Å off the site, and one O atom has moved 2.0 Å towards the defect's site.", "The defect's own relaxation in HSE06 gained 0.11 eV at +3, 0.06 eV at +2, 0.04 eV at +1, 0.01 eV at 0 and 0.01 eV at −1.", "The following capture's numbers are only for information, and aren't settled, since one of its two states isn't counted as stable. At a charge of 0 the defect can capture an electron from the conduction-band bottom, which frees 1.61 eV. The atoms then move, by 3.1 amu^½ Å in mass-weighted distance, and give 1.11 eV to phonons, so the emission peaks at 0.50 eV. Of that relaxation, 0.34 eV is the correction for the cell's size, mostly for the ions' polarisation beyond it. The motion and its forces are only those within the cell. By the forces that set off that motion, the phonons' mean energy is 64 meV, and so the Huang–Rhys factor is 17. That makes the band 0.63 eV wide at half its height in the cold, and 0.68 eV at 300 K. The two states' parabolas cross 0.06 eV up, which is the classical barrier to capture without light. Any error in HSE06's gap passes into these energies. This capture is at the level (0/−1), 1.47 eV above the valence-band top and 1.61 eV below the conduction-band bottom. That isn't among the levels above, since the state at a charge of 0 misses being stable by 0.40 eV where it comes nearest. In that state, with one unpaired electron and 55% of the atoms' spin on one N, it has 2 W at 1.93 to 1.96 Å, where O had 2 W at 1.82 to 1.98 Å.", "The levels on the other sites are only for information, and are from r²SCAN's energies in the first supercell, counted from HSE06's valence-band top. On O2 it costs 0.29 eV more in mid-gap, and has (+3/−1) at 1.73 eV. On O3 it costs 0.06 eV more in mid-gap, and has (+3/−1) at 1.80 eV.", "No charge more positive than +3 was calculated, though it may reach one, so a level may be missing. Only the nearest neighbours are listed, so longer bonds may be left out. An element's sites are numbered in the order in which the structure lists them."]}, "run_times": {"this_property": ["Our DFT code, r²SCAN single point (16 atoms, 48 k-points): 5 s on 4 vCPUs (AMD EPYC).", "Our DFT code, HSE06 single point with band energies (16 atoms, 48 k-points, bands at 4 k-points): 72 s on 16 vCPUs (Intel Xeon).", "Our DFT code, r²SCAN single point with band energies (16 atoms, 96 k-points, bands at 4 k-points): 7 s on 4 vCPUs (AMD EPYC).", "Our DFT code, r²SCAN DFPT Γ-point phonons, permittivity and Born charges with their ground state (16 atoms, 72 k-points, further k-points of its own for the field's response): 84 s on 16 vCPUs (Intel Xeon).", "pydefect, finite-size charge corrections, 111 runs: 1 to 3 s each on 4 vCPUs, summing to 3.9 min.", "Its runs, timed or not, include those on the perfect crystal, and the semilocal search for the defect's structures."]}}